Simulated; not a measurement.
{"formula": "Hf2ZnIn", "space_group": "P4/mmm", "property": "plasma frequency and Fermi velocity", "method": {"name": "r²SCAN", "program": "The DFT code and BoltzTraP2 26.3.1", "known_error": "In our tests on 28 metals, its plasma frequencies missed the measured ones by 13% in the median and were mostly too high, most of all in the magnets Fe and FeSn, at 1.7 and 2.6 times the measured."}, "notes": ["BoltzTraP2 interpolated the bands from 1518 irreducible k-points. The sums over the Fermi surface are at 300 K, without spin–orbit coupling. The plasma frequency is Drude's, unscreened. All electrons are taken to have one mean free path λ, which isn't calculated. Correlations that make electrons heavier are left out."], "structure": {"cell": {"a": 3.052, "c": 8.378}, "sites": [["Hf", "2g", 0, 0, 0.2266], ["Zn", "1c", 0.5, 0.5, 0], ["In", "1d", 0.5, 0.5, 0.5]], "relaxed_in": "r²SCAN", "starting_structure": "a calculated one from the Alexandria database"}, "values": {"plasma_frequency_eV": 4.04, "rms_fermi_velocity_1e5_m_per_s": 3.95, "resistivity_times_mean_free_path_1e-16_ohm_m2": 13.1, "lowest_plasma_frequency_eV": 2.89, "highest_plasma_frequency_eV": 4.5, "resistivity_times_mean_free_path_along_best_axis_1e-16_ohm_m2": 11.1, "resistivity_times_mean_free_path_along_worst_axis_1e-16_ohm_m2": 20.4}, "ground_state": {"method": "r²SCAN", "program": "dft", "energy_above_hull_meV_per_atom": 51, "magnetic_order": "none"}, "notes_on_the_results": {"notes": ["The plasma frequency is 4.50 eV in the ab plane and 2.89 along c, with a root mean square of 4.04. On their own k-mesh, these sums have 0.78 states per eV and atom at the Fermi level.", "The resistivity times λ is 11.1 × 10⁻¹⁶ Ω m² in the ab plane and 20.4 along c, with a harmonic mean of 13.1."]}, "run_times": {"this_property": ["r²SCAN single point with band energies, 6 runs (4 atoms, 588 k-points): from 10 s (bands at 320 k-points) to 16 s (bands at 243 k-points) on 4 vCPUs (AMD EPYC), summing to 74 s.", "r²SCAN single point with band energies (4 atoms, 588 k-points, bands at 1,518 k-points): 10 s on 16 vCPUs (AMD EPYC).", "BoltzTraP2, band interpolation and Boltzmann transport, 4 runs (4 atoms, 4 bands): from 9 s (105 irreducible k-points) to 24 s (1,518 irreducible k-points) on 4 vCPUs (AMD EPYC), summing to 58 s.", "Together these used 11 vCPU-minutes."]}}